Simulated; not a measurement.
{"formula": "VFe4Rh", "space_group": "Cmmm", "property": "electric field gradients and quadrupole couplings", "method": {"name": "r²SCAN", "program": "dft", "known_error": "In our tests on 74 crystals, none a known magnet or with a U, 83 quadrupole couplings lay typically 10% from the measured ones, but small ones can be far off, and in four salts with nearly degenerate d orbitals Fe's Mössbauer splittings were mostly 1.6 to 3 times too large."}, "notes": ["The gradients are for atoms at rest. Vzz is the tensor's principal value of largest size. A coupling is the size of eQVzz/h, for the isotope's tabulated quadrupole moment Q (Stone, IAEA, INDC(NDS)-0833, 2021). A site's number counts its element's sites in the structure's order.", "The gradients are those of the magnetic state, whose order, uneven filling of the orbitals or slight distortion can give a site a gradient or an asymmetry that the structure's symmetry forbids. Where it makes a site's atoms differ, the largest is given. An NQR line leaves out the hyperfine field of that order, which would split it.", "The remaining notes are on the crystal's structure and ground state.", "r²SCAN can give a metal moments that are too large, or that the real one lacks, and can choose the wrong order."], "caution": "Some of these results are doubtful; see the notes after them.", "structure": {"cell": {"a": 4.089, "b": 9.058, "c": 4.083}, "sites": [["V", "2a", 0, 0, 0], ["Fe", "4i", 0, 0.3288, 0], ["Fe", "4j", 0, 0.1719, 0.5], ["Rh", "2c", 0.5, 0, 0.5]], "relaxed_in": "r²SCAN", "starting_structure": "a calculated one from the Alexandria database"}, "values": {"sites": {"V": {"Vzz_1e21_V_per_m2": 0.47, "asymmetry": 0.33, "Vzz_axis": "along b", "isotope": "51V", "quadrupole_coupling_size_MHz": 0.593, "highest_NQR_line_MHz": 0.126}, "Fe1": {"Vzz_1e21_V_per_m2": -1.25, "asymmetry": 0.71}, "Fe2": {"Vzz_1e21_V_per_m2": 1.28, "asymmetry": 0.91}, "Rh": {"Vzz_1e21_V_per_m2": 1.16, "asymmetry": 0.99}}}, "ground_state": {"method": "r²SCAN", "program": "dft", "energy_above_hull_meV_per_atom": 0, "magnetic_order": "ferrimagnetic"}, "notes_on_the_results": {"notes": ["By Löwdin's projections, V's d orbitals hold 3.89 electrons, and dxy + dx²−y² − (dxz + dyz)/2 − dz² is +0.02, with z along the axis of Vzz. These counts move charge from anions to cations, so they compare only between sites with like neighbours, and to about 0.03 electron. A positive imbalance makes Vzz more positive, but uneven p orbitals, which aren't counted, often outweigh it.", "At Fe1, Fe2 and Rh, a coarser mesh of k-points may change the gradient by up to a quarter, or by 0.04 × 10²¹ V/m² where it is small.", "Where the asymmetry is near 1, Vzz's sign and axis say little.", "The remaining notes are on the crystal's structure and ground state.", "The ground state leaves out spin–orbit coupling, which is strong on Rh, and can change or remove the moments, and with them the order and any gap."]}, "run_times": {"this_property": ["r²SCAN single point with electric field gradients, 2 runs (6 atoms, spin-polarised): 48 s (2,352 k-points) and 96 s (5,400 k-points) on 16 vCPUs (AMD EPYC).", "r²SCAN single point (6 atoms, 1,152 k-points, spin-polarised): 1.9 min on 4 vCPUs (AMD EPYC).", "Together these used 46 vCPU-minutes."]}}